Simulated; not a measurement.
{"formula": "CuInSe2", "space_group": "I-42d", "property": "effective masses", "method": {"name": "HSE06 with spin–orbit coupling and without phonons, as the bare bands' conductivity masses, averaged over each edge's carriers at 300 K", "program": "dft"}, "notes": ["The remaining notes are on the crystal's structure and ground state.", "r²SCAN puts Cu's and Ag's filled d levels too high, so such a compound's gap is typically 0.6 to 1.1 eV too narrow, and can close."], "caution": "Some of these results are doubtful; see the notes after them.", "structure": {"cell": {"a": 5.803, "c": 11.672}, "sites": [["Cu", "4a", 0, 0, 0], ["In", "4b", 0, 0, 0.5], ["Se", "8d", 0.2203, 0.25, 0.125]], "relaxed_in": "r²SCAN", "starting_structure": "a measured one from the Crystallography Open Database"}, "values": {"electron_mass_mₑ": 0.087, "electron_mass_in_the_lightest_direction_mₑ": 0.084, "electron_mass_in_the_heaviest_direction_mₑ": 0.094, "electron_density_of_states_mass_mₑ": 0.08, "effective_density_of_conduction_states_at_300_K_per_cm3": 5.7e+17, "hole_mass_mₑ": 0.73, "hole_mass_in_the_lightest_direction_mₑ": 0.72, "hole_mass_in_the_heaviest_direction_mₑ": 0.76, "hole_density_of_states_mass_mₑ": 0.84, "effective_density_of_valence_states_at_300_K_per_cm3": 1.9e+19}, "measured": ["The measured electron mass is 0.077 mₑ, by Shubnikov–de Haas oscillations (quoted by Altenhöfer, thesis, 2012).", "Measured: electron mass 0.09 m_e (chalcopyrite, 300 K, Faraday effect).", "Measured: electron mass 0.09 m_e (n-type).", "Measured: hole mass 0.71 m_e (chalcopyrite, 300 K).", "Measured: hole mass 0.7 m_e (chalcopyrite).", "Measured: hole mass 0.73 m_e (chalcopyrite)."], "ground_state": {"method": "r²SCAN", "program": "dft", "energy_above_hull_meV_per_atom": 0, "magnetic_order": "none"}, "notes_on_the_results": {"notes": ["Electrons at 300 K, from the DFT code's levels in HSE06, with spin–orbit coupling. The sums are on a k-mesh of 110,592 points, which is filled where there are carriers. HSE06's levels were found at 48 distinct points, and give a gap of 0.68 eV. The electrons lie in one valley at Γ.", "Over all their valleys, the conductivity mass is 0.084 mₑ in the ab plane and 0.094 along c, with a harmonic mean of 0.087. The density-of-states mass is 0.080 mₑ, and so the complexity factor is 0.9, which is that mass over the conductivity mass's harmonic mean in all three directions, both unrounded, to the power 3/2. Among the calculated states within 0.1 eV of the edge, the next band lies at least 1.92 eV higher at the same wavevector.", "Holes at 300 K, from the DFT code's levels in HSE06, with spin–orbit coupling. The sums are on a k-mesh of 13,824 points, which is filled where there are carriers. HSE06's levels were found at 136 distinct points, and give a gap of 0.68 eV. The holes lie in one valley at Γ.", "Over all their valleys, the conductivity mass is 0.72 mₑ in the ab plane and 0.76 along c, with a harmonic mean of 0.73. The density-of-states mass is 0.84 mₑ, and so the complexity factor is 1.2, which is that mass over the conductivity mass's harmonic mean in all three directions, both unrounded, to the power 3/2. Somewhere among the calculated states within 0.1 eV of the edge, the band meets the next."], "on_the_method": {"known_error": "We have no test on so narrow a gap, and in our tests on 15 crystals without moments and with gaps over 1 eV, HSE06's electron masses were typically 10% from the measured ones, while holes' are less sure."}}, "run_times": {"this_property": ["HSE06 single point, 2 runs (8 atoms, 75 k-points): 24 to 25 s each on 16 vCPUs.", "HSE06 single point with band energies (8 atoms, 75 k-points, bands at 3 k-points): 48 s on 16 vCPUs (AMD EPYC).", "r²SCAN single point with band energies, 2 runs (8 atoms, 32 k-points, bands at 35 k-points): 14 s each on 4 vCPUs (Intel Xeon).", "HSE06+SOC single point with band energies, 27 runs (8 atoms, 32 k-points): from 2.5 min (bands at 3 k-points) to 13 min (bands at 9 k-points) on 16 vCPUs, summing to 2.9 h.", "Together these used 46 vCPU-hours."]}}